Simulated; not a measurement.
{"formula": "Sr2LaZn", "space_group": "P4mm", "property": "magnetic moments under pressure", "method": {"name": "r²SCAN, from cells of slightly less and more volume with the shape and atoms relaxed, at 0 K", "program": "dft", "known_error": "In our tests of r²SCAN on three strongly magnetic metals, the net moment's fall with pressure was within 12% of the measured one in two of them, but three times too small in YFe₂, and in 29 crystals whose d ln m/d ln V was 1 or more, another meta-GGA found no magnetic order in half, and typically differed by a factor of two in the rest."}, "notes": ["The remaining notes are on the crystal's structure and ground state.", "r²SCAN can give a metal moments that are too large, or that the real one lacks, and can choose the wrong order."], "values": {"log_moment_slope_with_log_volume": -0.22, "hydrostatic_bulk_modulus_GPa": 20.9}, "structure": {"cell": {"a": 3.923, "c": 10.222}, "sites": [["Sr", "1a", 0, 0, 0], ["Sr", "1b", 0.5, 0.5, 0.3426], ["La", "1a", 0, 0, 0.6497], ["Zn", "1b", 0.5, 0.5, 0.8015]], "relaxed_in": "r²SCAN", "starting_structure": "a calculated one from the Alexandria database"}, "ground_state": {"method": "r²SCAN", "program": "dft", "energy_above_hull_meV_per_atom": 57, "magnetic_order": "ferromagnetic"}, "notes_on_the_results": {"notes": ["With 2% less and more volume (steps of 0.02 in ln V), and the shape and atoms relaxed, in the same magnetic order, the pressure changes by +0.43 and −0.40 GPa, which is a bulk modulus of 20.9 GPa. Each 1% of volume changes a by 0.28% and c by 0.44%.", "The integral of the spin density's size, which is 0.41 μB per atom, changes by +0.35% when squeezed and by −0.51% when stretched, so d ln m/d ln V is −0.22. The net moment changes by −0.007 and +0.005 μB per formula unit."]}, "run_times": {"this_property": ["r²SCAN relaxation in a fixed cell, 7 runs (4 atoms, 1,352 k-points, spin-polarised): from 34 s (1 step) to 82 s (3 steps) on 16 vCPUs (Intel Xeon), summing to 5.7 min."]}}